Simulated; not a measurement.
{"formula": "In2Te3", "space_group": "Imm2", "property": "relaxed structure and ground state", "method": {"name": "SCAN", "program": "VASP 6.6.1", "in_general": "The crystal is relaxed with density functional theory in VASP, a plane-wave PAW code, using SCAN, a meta-GGA functional, with spin. DFT starts from a learned potential's guess (PET-MAD or PET-OMat) where that lies near the starting structure, and from the starting structure too where the guess goes far. A few collinear magnetic orders are tried wherever a moment survives, and the relaxation keeps the starting symmetry unless such an order lowers it. All this is at 0 K, for perfectly ordered crystals, without zero-point energy, spin–orbit coupling, a Hubbard U or long-range dispersion forces. VASP gives the energies, forces and stresses, and our own optimiser moves the atoms and the cell, with the stress corrected for the finite cutoff.", "caveats": ["Spin–orbit coupling, which is left out, may narrow or close this gap. In our tests on 257 tellurides, pooled over methods from PBE and r²SCAN to hybrids and G₀W₀, it took 0.2 eV off the gap in the median, and up to 0.6.", "The real crystal is zinc blende with a third of its In sites empty, at random or in a large superstructure. This is a small ordered model of it, in Imm2."]}, "structure": {"cell": {"a": 4.402, "b": 13.272, "c": 6.304}, "sites": [["In", "4d", 0, 0.16, 0], ["Te", "2a", 0, 0, 0.2736], ["Te", "4d", 0, 0.3482, 0.2117]], "relaxed_in": "SCAN", "starting_structure": "a calculated one from the Materials Project", "before_relaxation": {"space_group": "Imm2", "cell": {"a": 4.474, "b": 13.414, "c": 6.449}, "sites": [["In", "4d", 0, 0.1613, 0], ["Te", "2a", 0, 0, 0.2669], ["Te", "4d", 0, 0.3476, 0.2166]]}}, "values": {"volume_Å3_per_atom": 36.83, "density_g_per_cm3": 5.52, "formation_energy_eV_per_atom": -0.362, "band_gap_eV": 0.44, "least_direct_gap_eV": 0.49, "magnetic_order": "none"}, "notes_on_the_results": {"notes": ["Relaxed In₂Te₃: space group Imm2, 5 atoms in the primitive cell, 36.83 Å³ per atom, 5.52 g/cm³", "Neighbours: In has 4 Te (1 at 2.74, 1 at 2.83 and 2 at 2.86 Å) [InTe₄ tetrahedron, angles 101 to 113°]. Te1 has 2 In at 2.74 Å (102° apart). Te2 has 3 In (1 at 2.83 and 2 at 2.86 Å).", "Formation energy: −0.362 eV per atom, from tetragonal In (space group I4/mmm) and trigonal Te (space group P3_121).", "Magnetism: no moments survive from a start with parallel spins.", "Band gap (SCAN): 0.44 eV, indirect, from the zone-boundary point k = (0, 1, 0) to Γ. The least direct gap is 0.49 eV, at Γ. Spin–orbit coupling, which is left out, may narrow or close this gap. In our tests on 257 tellurides, pooled over methods from PBE and r²SCAN to hybrids and G₀W₀, it took 0.2 eV off the gap in the median, and up to 0.6. Here k is in the reciprocal axes of the conventional cell."]}, "run_times": {"this_calculation": ["The learned potential PET-MAD, first guess at the structure, which DFT may not use (5 atoms): 16 s on 4 vCPUs (AMD EPYC).", "VASP, SCAN single point (5 atoms, 24 k-points, spin-polarised, light settings): 81 s on 4 vCPUs (AMD EPYC).", "The learned potential PET-OMat, finite-difference Hessian to precondition DFT's relaxation, 2 runs (5 atoms): 10 to 13 s each on 4 vCPUs (AMD EPYC).", "VASP, SCAN relaxation (5 atoms, 48 k-points, 3 steps): 3.4 min on 4 vCPUs (AMD EPYC).", "VASP, SCAN relaxation (5 atoms, 120 k-points, 3 steps): 2.2 min on 16 vCPUs (AMD EPYC).", "VASP, SCAN single point with band energies (5 atoms, 120 k-points, bands at 125 k-points): 11 min on 4 vCPUs (AMD EPYC).", "Together these used 1.7 vCPU-hours."]}}